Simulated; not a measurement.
{"formula": "ZnBeTe2", "space_group": "Pmc2_1", "property": "spin–orbit splittings at the band edges", "method": {"name": "r²SCAN with spin–orbit coupling", "program": "dft", "known_error": "In our tests on 11 semiconductors with no atom heavier than tellurium, r²SCAN's split-off energies were typically 5% under the measured ones (in Carrier and Wei, arXiv:cond-mat/0403409), while its gaps are usually too narrow, and its spin splittings have had only one test against measurement (Sakano et al., arXiv:1205.3005)."}, "notes": ["The bands, and so the gap, were made self-consistent with spin–orbit coupling, with no atom moved.", "Coordinates of k are in the reciprocal axes of the conventional cell.", "The remaining notes are on the crystal's structure and ground state.", "The gap in r²SCAN+rVV10 is typically 20 to 30% too narrow, by our tests.", "With spin–orbit coupling a gap in r²SCAN+rVV10 is usually too narrow, so it needn't be nearer the real one than the gap without."], "values": {"r²SCAN_gap_without_the_coupling_eV": 2.01, "r²SCAN_gap_with_the_coupling_eV": 1.77, "valence_top_at": "Γ", "conduction_bottom_at": "zone-boundary point k = (0.5, 0.5, 0)", "valence_spin_splitting_meV": 0, "valence_spin_splitting_coefficient_α_eV_Å": 0.15, "conduction_spin_splitting_meV": 0, "conduction_spin_splitting_coefficient_α_eV_Å": 0.24}, "structure": {"cell": {"a": 4.118, "b": 7.172, "c": 6.815}, "sites": [["Zn", "2a", 0, 0.1702, 0], ["Be", "2b", 0.5, 0.3381, 0.4963], ["Te", "2a", 0, 0.1796, 0.385], ["Te", "2b", 0.5, 0.3486, 0.8568]], "relaxed_in": "r²SCAN+rVV10", "starting_structure": "a calculated one from the Alexandria database"}, "ground_state": {"method": "r²SCAN+rVV10", "program": "dft", "energy_above_hull_meV_per_atom": 18, "magnetic_order": "none"}, "notes_on_the_results": {"notes": ["Without the coupling, the valence edge at Γ has three levels within 260 meV. With it, the second pair of levels there lies 154 meV lower than the first, and the third 924 meV lower. The closest fit to one threefold level has a split-off energy of 826 meV. That doesn't count as a value, since without the coupling another level lies 619 meV lower, and the coupling here may be strong enough to mingle the two.", "Without the coupling, the conduction edge isn't a threefold level that lies clear of the other bands, so it gets no split-off energy.", "Spins at the valence edge: the band's two branches lie within 1 meV of each other. Near Γ they part by 2αk, with a linear coefficient α of 0.15 eV Å along [1 0 0], 0.07 along [0 1 0], and next to nothing at right angles to both. The spins circle round the point at right angles to k, in Rashba's pattern. Their component along any one axis makes up at most 84% of their squared length, with each direction of k weighted by its splitting squared. But the spin–orbit field that splits the branches keeps less to one axis than the spins do, since they follow it more fully along some axes than along others. The field's share, which is the largest α² over the sum of α² along α's three principal axes, is 80%, and counts as the overall share. Rashba's pattern makes up 86% of the spins' squared length, with the same weights.", "Spins at the conduction edge: the band's two branches lie within 1 meV of each other. Near the zone-boundary point k = (0.5, 0.5, 0) they part by 2αk, with a linear coefficient α of 0.24 eV Å along [0 1 0], 0.11 along [1 0 0], and next to nothing at right angles to both. The spins circle round the point at right angles to k, in Rashba's pattern. Their component along any one axis makes up at most 83% of their squared length, with each direction of k weighted by its splitting squared. Rashba's pattern makes up 88% of the spins' squared length, with the same weights."]}, "run_times": {"this_property": ["r²SCAN single point, 2 runs (8 atoms): 10 s (54 k-points) and 18 s (180 k-points) on 4 vCPUs (AMD EPYC).", "r²SCAN single point with band energies, 2 runs (8 atoms, 54 k-points): 9 s (bands at 8 k-points) and 21 s (bands at 78 k-points) on 4 vCPUs (AMD EPYC).", "r²SCAN+SOC single point with band energies (8 atoms, 54 k-points, with a search for the band edges over many further k-points): 31 s on 16 vCPUs (AMD EPYC).", "Together these used 12 vCPU-minutes."]}}